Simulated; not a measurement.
{"formula": "As2O3", "space_group": "P2_1/c", "property": "the band gap in LAK, TASK, mTASK or HLE17, semilocal stand-ins for a hybrid", "method": {"name": "a meta-GGA made for gaps, starting from the crystal as relaxed in r²SCAN+rVV10", "program": "VASP 6.6.1", "settings": {"functional": "LAK"}, "run_in": "LAK", "in_general": "Each meta-GGA is self-consistent on the ground state's structure and magnetic order, without spin–orbit coupling. In our tests against measured gaps, mean errors for s–p semiconductors and wide-gap insulators were: TASK +0.1 and −0.5 eV, mTASK +0.4 and +0.5, LAK −0.2 and −2.4, HLE17 −0.3 and −1.7, and r²SCAN −0.6 and −2.5. All were low for oxides with empty d shells, and TASK averaged −0.7 in oxides and fluorides. VASP gives the levels, and our own scripts find the band edges. Any check in GPAW calls Libxc through a wrapper of our own for LAK and HLE17, and makes some of its PAW files afresh."}, "values": {"band_gap_in_LAK_in_eV": 4.35, "excess_of_the_least_direct_gap_over_the_band_gap_in_LAK_in_eV": 0.17}, "structure": {"cell": {"a": 4.525, "b": 12.846, "c": 6.68, "beta": 127.92}, "sites": [["As", "4e", 0.1551, 0.1481, 0.1493], ["As", "4e", 0.2852, 0.099, 0.7412], ["O", "4e", -0.0005, 0.5998, 0.6564], ["O", "4e", 0.1408, 0.2177, 0.5678], ["O", "4e", 0.313, 0.6399, 0.4491]], "relaxed_in": "r²SCAN+rVV10", "starting_structure": "a measured one from the Crystallography Open Database"}, "notes_on_the_results": {"notes": ["Band gap in LAK, by VASP, on the structure that r²SCAN+rVV10 gave: 4.35 eV, indirect, from a point near k = (0.09, 0, 0.05) to a point near k = (0.39, 0, −0.64). The least direct gap is 4.52 eV, at a point near k = (0.34, 0, −0.61). Here k is in the reciprocal axes of the conventional cell.", "Band gap in r²SCAN+rVV10 itself, by our DFT code in the ground state: 4.20 eV, indirect, from a point near k = (0.09, 0.06, 0.02) to a point near k = (0.37, 0, −0.62)."]}, "run_times": {"this_calculation": ["VASP, LAK ground state and band-edge search (20 atoms, 30 k-points): 7.9 min on 16 vCPUs (AMD EPYC)."]}}